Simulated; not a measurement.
{"formula": "AgPbBr4", "space_group": "P2_1/c", "property": "optical response and colour of a metal", "method": {"name": "r²SCAN+rVV10", "program": "dft", "known_error": "In our tests on 21 metals, its reflectance near 633 nm missed the measured one by 4 percentage points in the median, but by 19 to 28 in copper, TiN and AuAl₂, and in an earlier test by 38 in VN."}, "notes": ["The spectrum is that of independent particles, without local fields or spin–orbit coupling. The free electrons' damping isn't calculated, but taken as 0.1 eV. The transitions between bands are smeared by 0.1 eV, and their lifetimes, which would smooth peaks and dips, are left out.", "A reflectance is a flat surface's at normal incidence, and the colour is that of its mirror reflection in daylight. They and ε are means over polarisations. The film is free-standing and has that mean ε, and the sunlight is AM1.5G. The sphere is far smaller than the wavelength, and a value for a range is a mean over photon energy. The dip is the lowest clear local minimum from 390 to 750 nm, and its place is only rough.", "The lowest plasmon is taken as the first energy at which ε₁ rises through zero with an ε₂ under 2, or under 5 if that zero is sharp. The strongest peak of energy loss can lie far higher."], "caution": "The crystal's structure or ground state is in some doubt; see the notes after the results.", "values": {"unscreened_plasma_energy_of_free_electrons_eV": 1.79, "least_unscreened_plasma_energy_over_polarisations_eV": 1.09, "polarisation_of_plasmon_and_onset": "in the direction in which the crystal conducts best", "lowest_plasmon_eV": 1.77, "interband_onset_eV": null, "width_of_clear_window_above_plasmon_eV": 0.0, "reflectance_percent": {"450 nm": 10, "550 nm": 9, "633 nm": 11, "650 nm": 12}, "permittivity_at_633_nm": {"ε1": 2.4, "ε2": 1.9}, "dip_in_reflectance": {"wavelength_nm": 580, "reflectance_percent": 8}, "interband_ε2": {"0.5 eV": 5.6, "0.75 eV": 6.7, "1 eV": 5.2, "1.25 eV": 4.9, "1.5 eV": 3.0, "2 eV": 1.8, "3 eV": 0.59, "5 eV": 6.5}, "colour_CIELAB": {"L*": 36, "a*": 4, "b*": -3, "C*": 5}, "sunlight_absorbed_by_an_opaque_piece_percent": 79, "daylight_through_a_10_nm_film_percent": 86, "width_of_hyperbolic_range_eV": 0.0, "absorption_of_a_small_sphere_in_water_um2_per_um3": {"400 to 700 nm": 6.5, "700 to 1350 nm": 16}, "mean_interband_ε2_from_800_to_2500_nm": 5.1}, "structure": {"cell": {"a": 7.86, "b": 6.932, "c": 7.536, "beta": 113.74}, "sites": [["Ag", "2a", 0, 0, 0], ["Pb", "2d", 0.5, 0, 0.5], ["Br", "4e", 0.1179, 0.1786, 0.3374], ["Br", "4e", 0.3463, 0.6445, 0.5925]], "relaxed_in": "r²SCAN+rVV10", "starting_structure": "a calculated one from the Alexandria database"}, "ground_state": {"method": "r²SCAN+rVV10", "program": "dft", "energy_above_hull_meV_per_atom": 66, "magnetic_order": "none"}, "notes_on_the_results": {"notes": ["The free electrons' plasma energy is 1.79 eV (2.2 along b, 1.9 at 20° from a and 1.1 at 43° from c). The plasmon is given for light polarised in the direction in which the crystal conducts best. With the transitions between bands, the lowest plasmon lies at 1.77 eV, where that polarisation's ε₁ rises through zero and ε₂, with the free electrons' part, is 1.7.", "Up to 8 eV, the mean ε₂ of the transitions between bands has a local peak of 6.8 at 4.9 eV. For light polarised in the direction in which the crystal conducts best, the ε₂ of the transitions between bands is already over 1 at 0.3 eV, the lowest energy that is looked at, so no onset is given. But it falls under 1 higher up. Counting only energies below 5 eV, it stays there longest from 1.95 eV, and that stretch ends at 3.71 eV. It is over 1 at the plasmon, so no clear window, in which it would stay under 1, opens there.", "At 633 nm, by axis, ε is 1.1 + 1.0i along b, 1.3 + 1.9i at 28° from c and 4.7 + 2.9i at 52° from a. Depending on the polarisation, the reflectance runs from 5 to 18%, a contrast of 13 points.", "Between 0.5 and 5 eV, a small sphere of it in water absorbs with its most prominent peak at 1.52 eV, where its cross-section for each volume is 23 μm² per μm³ and ε is −1.4 + 3.3i for the polarisation that absorbs most. By 5 eV that cross-section has risen further, to 40. The sphere's plasmon needs ε₁ near −3.5 and a small ε₂.", "From 0.50 eV to 1.77 eV, ε₁ is negative for one polarisation and positive for another, and that is the widest of several such stretches. But to count as hyperbolic it has to be larger in size than ε₂ in both, and no such range is 0.05 eV wide. Within that stretch it comes nearest at 0.84 eV, where ε is −6.1 + 7.1i along b and 5.7 + 4.5i at 39° from c.", "The remaining notes are on the crystal's structure and ground state.", "The crystal's relaxation moved far from the starting structure.", "In our runs, under 1% of the halogen-rich crystals that began from a measured structure were metals without moments. So the real crystal may distort, split its valences or take moments, and have a gap, though HSE06 seldom opened one in such a metal's own structure."]}, "run_times": {"this_property": ["r²SCAN+rVV10 single point with independent-particle optics (12 atoms, 180 k-points, 163 bands, k·p interpolation between the k-points): 63 s on 16 vCPUs (Intel Xeon)."]}}